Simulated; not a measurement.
{"formula": "Rb2LaOsO6", "space_group": "Fm-3m", "property": "band gap", "method": {"name": "HSE06, without phonons or spin–orbit coupling", "program": "The DFT code, with its own PAW data", "known_error": "In our one test on a magnet of a 4d or 5d metal HSE06's gap was about 2 eV wider than the measured one, and in 44 magnetic insulators of 3d metals it missed by 0.7 eV on average."}, "notes": ["HSE06 with spin–orbit coupling isn't set up here for magnets.", "Spin–orbit coupling, which is left out, may change this gap.", "An atomic sphere holds only a third to three quarters of a 4d or 5d ion's spin.", "The remaining notes are on the crystal's structure and ground state.", "Without a U, r²SCAN can turn an insulating oxide or halide with moments into a metal.", "The magnetic orders were compared without spin–orbit coupling, which is strong on Os, and can change which is lowest.", "r²SCAN can give a metal moments that are too large, or that the real one lacks, and can choose the wrong order."], "caution": "Some of these results are doubtful; see the notes after them.", "structure": {"cell": {"a": 8.572}, "sites": [["Rb", "8c", 0.25, 0.25, 0.25], ["La", "4a", 0, 0, 0], ["Os", "4b", 0.5, 0.5, 0.5], ["O", "24e", 0.2803, 0, 0]], "relaxed_in": "r²SCAN", "starting_structure": "a calculated one from the Alexandria database"}, "values": {"band_gap_eV": 0.79, "gap_type": null, "least_direct_gap_eV": null, "band_gap_with_spin_orbit_eV": null, "sizes_of_the_largest_moments_within_atomic_spheres_μB": {"Os": 0.51}}, "ground_state": {"method": "r²SCAN", "program": "dft", "energy_above_hull_meV_per_atom": 11, "band_gap_eV": 0.0, "band_gap_with_spin_orbit_eV": 0.0, "magnetic_order": "ferromagnetic", "kind_of_order_is_decided_in_this_method": false}, "notes_on_the_results": {"notes": ["By itself the majority spin has a gap of 0.79 eV, and the minority spin one of 2.16.", "The band edges were sought over the whole zone, but the least direct gap wasn't.", "HSE06's state is the lowest that the DFT code found in a search among other orbitals, spin states and valences, in the ground state's cell and magnetic order.", "It lies 19 meV per atom below the state that HSE06 reaches without a search, which has no gap.", "Its electrons have less symmetry than the structure, which wasn't relaxed in that state.", "A distortion would probably widen the gap.", "The search can miss a lower state, and doesn't try orders of the charges or orbitals that need a larger cell.", "The gap is from a k-mesh of 125 points, and changes by under 1% on one of 343.", "HSE06 can hold up moments and open a false gap in a compound of a 4d or 5d metal that is really a metal, as many ruthenates and molybdates are.", "The structure was relaxed as a metal's, since r²SCAN leaves it no gap.", "The remaining notes are on the crystal's structure and ground state.", "The magnetic order is undecided, since the lowest states are too close to rank with confidence."]}, "run_times": {"this_property": ["HSE06 single point (10 atoms, 5×5×5 k-mesh, spin-polarised): 17 s on 16 vCPUs (Intel Xeon).", "HSE06 search for a lower state of the electrons (10 atoms, 5×5×5 k-mesh, spin-polarised): 7.2 min on 16 vCPUs (Intel Xeon).", "HSE06 single point with a search for the band edges (10 atoms, 5×5×5 k-mesh, spin-polarised): 18 s on 16 vCPUs (Intel Xeon).", "HSE06 single point with a search for the band edges, on a denser k-mesh (10 atoms, 7×7×7 k-mesh, spin-polarised): 44 s on 16 vCPUs (Intel Xeon).", "Together these used 2.3 vCPU-hours."]}}